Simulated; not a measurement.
{"material": "P6₃/mmc La(0001) on I4₁/amd Mo₂N(101)", "family": "joints between two conductors", "design": {"substrate": "Mo2N", "film": "La", "fit": 1}, "method": "One abrupt interface between two stoichiometric slabs in vacuum, at 0 K, with the film strained to the substrate. Indices are on the axes of each space group's standard setting. Each crystal was relaxed beforehand in r²SCAN+rVV10 in VASP. The learned potential PET-MAD ranked its faces and endings, and with D3 chose the arrangement, and but for magnetic metals and some other magnets set the film's thinning and inner displacements and each slab's far face, which DFT holds as they are. r²SCAN+rVV10 in our DFT code (PAW, 480 eV, dipole correction) relaxed up to 6 Å on each side of the interface, and the same atoms of each slab alone, for up to three pairs of endings. The values are those of the pair with the highest work of separation less the cost of its two cuts, which is the potential's less what the bare slabs gain in DFT.", "check_against_measurements": {"summary": "The works were compared with published values for 30 pairs. The 6 pairs of solid elements, whose values rest on estimated surface energies, were 0.27 J/m² off (root mean square), but the 24 of a metal on a carbide, nitride or boride, mostly measured as liquid drops and then raised by 28% (the median by which the solid metals' calculated surface energies exceed their liquids' measured surface tensions), were 1.3 J/m² too high on average, and their differences hardly beat predicting none (1.15 against 1.26 J/m²). The work functions of 41 faces, nearly all of elements, were 0.31 eV off, and 0.11 eV too low on average. Works between other compounds, and the distance, are unchecked. About a fifth of the library was added after this comparison: most of its magnets, ordered alloys and semimetals, every crystal of over 24 atoms, and those with Pr, Nd or a noble gas.", "properties": {"work of separation": {"bar": "missed, with an error in a change of 1.18 J/m², against a bar of 0.45 and 1.44 for predicting no change", "least_change_taken_as_resolved": "1.45 J/m²"}, "contact potential": {"bar": "missed, with an error in a change of 0.41 eV, against a bar of 0.30 and 0.82 for predicting no change", "least_change_taken_as_resolved": "0.45 eV"}}}, "warnings": ["Nothing tests how far the two crystals would react in time, or whether this interface could be grown. Other faces, endings or oxygen contents can give very different values."], "caution": "Some of these results are doubtful; see the notes after them.", "substrate": {"formula": "Mo2N", "space_group": "I4_1/amd", "lattice_lengths_A": [4.255, 4.255, 7.913], "face": "(101)", "cells_in_the_ending": 1, "outer_planes_before_relaxing": "MoN, Mo at 1.0 Å, Mo at 1.8 Å, MoN at 2.8 Å", "on_the_relaxed_bare_face": "each element's outermost atom lies at a depth of 0.0 Å for N and 0.2 Å for Mo", "bare_work_function_eV": 3.95}, "film": {"formula": "La", "space_group": "P6_3/mmc", "lattice_lengths_A": [3.75, 3.75, 11.956], "face": "(0001)", "cells_in_the_ending": 1, "outer_planes_before_relaxing": "La, La at 3.0 Å", "note": "The lattice lengths are the unstrained crystal's, and the bare levels the strained film's.", "bare_work_function_eV": 3.33}, "fit": "6 cells of La(0001) on 4 of Mo₂N(101), with [11-20] along [1-3-1], in 76.5 Å² and 120 atoms; the film is strained by +4.5% and +0.1% in the plane and −2.3% along its normal", "values": {"work_of_separation_J_per_m2": 3.27, "shortest_distance_across_A": 2.34, "contact_potential_eV": -0.62}, "standard_errors": {"work_of_separation_J_per_m2": 0.06, "contact_potential_eV": 0.14, "shortest_distance_across_A": 0.2}, "definitions": {"work_of_separation_J_per_m2": "The energy to part the interface into two relaxed slabs, with the film still strained.", "shortest_distance_across_A": "The shortest distance between an atom of the substrate and one of the film.", "contact_potential_eV": "The film's work function less the substrate's, on the bare faces that join.", "standard_errors": "Rough allowances for tied endings, a field in a slab, charge in r²SCAN's bands or a semimetal's gap on the k-mesh. They aren't statistical, and leave out the method's own error."}, "search": ["the learned potential PET-MAD, with D3's dispersion, relaxed 48 placings of 3 pairs of endings, and has a work of separation of 3.30 J/m² for this one", "Mo₂N ends, before relaxing and in one cell of its face, in MoN, Mo at 1.0 Å, Mo at 1.8 Å, MoN at 2.8 Å", "La ends, before relaxing and in one cell of its face, in La, La at 3.0 Å"], "other_endings": ["in the same DFT with Mo₂N ending in Mo, Mo at 0.8 Å, MoN at 1.8 Å, MoN at 2.8 Å, which ranks 0.04 J/m² behind: contact potential −0.34 eV and work of separation 3.39 J/m², with a bare work function of 3.67 eV for Mo₂N and La–Mo nearest across (its joined cell's furthest atom, of La, moved 1.34 Å; less sure, for a rearranged joined cell)", "in the same DFT with Mo₂N ending in MoN, MoN at 1.0 Å, Mo at 2.0 Å, Mo at 2.8 Å, which ranks 0.28 J/m² behind: contact potential −0.66 eV and work of separation 3.13 J/m², with a bare work function of 3.99 eV for Mo₂N and La–N nearest across (its joined cell's furthest atom, of La, moved 1.23 Å; less sure, for a rearranged joined cell)", "another pair of endings ties with the first, in this ranking or in the potential's alone, so its values could have come first"], "bonding": "shortest distance across 2.34 Å (La–N, the film's atom first); contacts within 1.17 times their covalent radii and 0.7 Å of both atoms' shortest: La–N 10.5 per nm² at 2.34–3.05 Å, La–Mo 10.5 per nm² at 2.84–3.26 Å", "structure": {"cell_A": [[6.383, 4.492, 0.0], [-4.255, 8.985, 0.0], [0.0, 0.0, 38.4]], "symbols": "N Mo Mo Mo Mo N N Mo Mo Mo Mo N N Mo Mo Mo Mo N N Mo Mo Mo Mo N N Mo Mo Mo Mo N N Mo Mo Mo Mo N N Mo Mo Mo Mo N N Mo Mo Mo Mo N N Mo Mo Mo Mo N N Mo Mo Mo Mo N N Mo Mo Mo Mo N N Mo Mo Mo Mo N N Mo Mo Mo Mo N N Mo Mo Mo Mo N N Mo Mo Mo Mo N N Mo Mo Mo Mo N La La La La La La La La La La La La La La La La La La La La La La La La", "substrate_atoms": 96, "positions_from_the_learned_potential_A": [[2.13, 4.57, 6.95], [0.0, 4.82, 7.15], [0.0, 7.36, 7.96], [2.13, 5.81, 8.72], [2.13, 8.55, 9.59], [-0.0, 8.42, 9.74], [2.12, 6.73, 10.66], [0.0, 6.62, 10.81], [2.13, 4.89, 11.65], [2.13, 7.8, 12.48], [0.0, 6.06, 13.42], [2.13, 5.96, 13.47], [2.13, 8.71, 14.41], [-0.0, 8.61, 14.46], [2.13, 6.87, 15.4], [0.0, 5.32, 16.22], [0.01, 8.04, 17.1], [2.13, 7.96, 17.29], [-0.0, 6.22, 18.17], [2.12, 6.1, 18.26], [2.15, 8.91, 19.2], [0.02, 7.31, 19.99], [2.17, 5.42, 20.76], [0.01, 5.48, 21.02], [-2.13, 4.57, 6.95], [2.13, 9.31, 7.15], [2.13, 11.85, 7.96], [-2.12, 5.81, 8.72], [-2.12, 8.55, 9.59], [2.12, 12.91, 9.74], [-2.13, 6.73, 10.66], [2.13, 11.11, 10.81], [-2.12, 4.89, 11.65], [-2.13, 7.8, 12.48], [2.13, 10.55, 13.42], [-2.13, 5.96, 13.47], [-2.13, 8.71, 14.41], [2.13, 13.11, 14.46], [-2.13, 6.87, 15.4], [2.12, 9.77, 16.23], [2.13, 12.55, 17.05], [-2.14, 7.91, 17.28], [2.12, 10.73, 18.11], [-2.12, 6.08, 18.27], [-2.13, 8.94, 19.11], [2.12, 11.77, 19.88], [-2.11, 5.4, 20.78], [2.08, 10.22, 21.1], [-0.0, 9.07, 6.95], [-2.13, 9.31, 7.15], [2.13, 2.86, 7.96], [0.01, 10.3, 8.72], [4.26, 4.06, 9.59], [2.12, 3.93, 9.74], [-0.0, 11.23, 10.66], [2.13, 2.12, 10.81], [0.0, 9.38, 11.65], [4.26, 3.31, 12.48], [2.13, 1.57, 13.42], [-0.0, 10.45, 13.47], [4.26, 4.22, 14.41], [2.13, 4.12, 14.46], [-0.0, 11.36, 15.4], [-2.12, 9.73, 16.25], [2.13, 3.61, 17.05], [4.25, 3.4, 17.22], [2.13, 1.79, 18.09], [0.01, 10.56, 18.24], [4.21, 4.42, 19.07], [2.14, 2.75, 19.88], [-0.04, 9.66, 20.87], [-2.14, 10.13, 21.1], [-0.0, 0.08, 6.95], [4.26, 4.82, 7.15], [4.26, 7.36, 7.96], [0.01, 1.32, 8.72], [0.0, 4.06, 9.59], [4.25, 8.42, 9.74], [-0.0, 2.24, 10.66], [4.26, 6.62, 10.81], [0.0, 0.4, 11.65], [0.0, 3.31, 12.48], [4.26, 6.06, 13.42], [-0.0, 1.47, 13.47], [-0.0, 4.22, 14.41], [4.26, 8.61, 14.46], [-0.0, 2.38, 15.4], [4.26, 5.26, 16.27], [4.26, 8.1, 17.09], [0.01, 3.48, 17.22], [4.25, 6.31, 18.16], [-0.01, 1.62, 18.21], [0.04, 4.36, 19.19], [4.26, 7.28, 20.02], [-0.03, 0.84, 20.72], [4.26, 5.37, 20.97], [2.37, 7.45, 31.45], [1.03, 9.17, 28.73], [2.09, 11.28, 25.85], [4.27, 3.08, 22.35], [2.73, 3.7, 31.45], [1.38, 5.43, 28.73], [2.36, 7.3, 26.25], [-0.0, 6.7, 23.18], [-1.17, 8.94, 31.45], [1.73, 1.68, 28.73], [2.71, 3.68, 25.82], [0.42, 3.39, 22.46], [-0.82, 5.2, 31.45], [-2.17, 6.92, 28.73], [-0.79, 8.96, 25.57], [-2.67, 8.29, 22.61], [-0.46, 1.46, 31.45], [4.57, 7.67, 28.73], [-0.98, 5.02, 25.78], [2.52, 8.7, 22.81], [2.02, 11.19, 31.45], [4.93, 3.93, 28.73], [-0.26, 1.07, 25.94], [4.33, 6.19, 23.31]], "relaxed_positions_A": [[2.13, 4.57, 6.95], [0.0, 4.82, 7.15], [0.0, 7.36, 7.96], [2.13, 5.81, 8.72], [2.13, 8.55, 9.59], [-0.0, 8.42, 9.74], [2.12, 6.73, 10.66], [0.0, 6.62, 10.81], [2.13, 4.89, 11.65], [2.13, 7.8, 12.48], [0.0, 6.06, 13.42], [2.13, 5.96, 13.47], [2.13, 8.71, 14.41], [0.0, 8.61, 14.46], [2.13, 6.87, 15.4], [-0.01, 5.35, 16.21], [0.0, 8.05, 17.15], [2.13, 8.04, 17.24], [-0.01, 6.19, 18.17], [2.11, 6.19, 18.23], [2.16, 8.91, 19.24], [-0.01, 7.29, 19.97], [2.16, 5.44, 20.79], [0.03, 5.45, 21.04], [-2.13, 4.57, 6.95], [2.13, 9.31, 7.15], [2.13, 11.85, 7.96], [-2.12, 5.81, 8.72], [-2.12, 8.55, 9.59], [2.12, 12.91, 9.74], [-2.13, 6.73, 10.66], [2.13, 11.11, 10.81], [-2.12, 4.89, 11.65], [-2.13, 7.8, 12.48], [2.13, 10.55, 13.42], [-2.13, 5.96, 13.47], [-2.13, 8.71, 14.41], [2.13, 13.11, 14.46], [-2.13, 6.87, 15.4], [2.11, 9.84, 16.2], [2.12, 12.55, 17.15], [-2.13, 8.03, 17.24], [2.12, 10.68, 18.15], [-2.12, 6.17, 18.23], [-2.16, 8.97, 19.16], [2.14, 11.83, 19.9], [-2.07, 5.34, 20.8], [2.06, 10.17, 21.03], [-0.0, 9.07, 6.95], [-2.13, 9.31, 7.15], [2.13, 2.86, 7.96], [0.01, 10.3, 8.72], [4.26, 4.06, 9.59], [2.12, 3.93, 9.74], [-0.0, 11.23, 10.66], [2.13, 2.12, 10.81], [0.0, 9.38, 11.65], [4.26, 3.31, 12.48], [2.13, 1.57, 13.42], [0.0, 10.45, 13.47], [4.26, 4.22, 14.41], [2.13, 4.12, 14.46], [0.0, 11.36, 15.4], [-2.12, 9.83, 16.2], [2.12, 3.61, 17.09], [4.24, 3.5, 17.19], [2.12, 1.76, 18.09], [0.01, 10.64, 18.2], [4.22, 4.46, 19.1], [2.1, 2.77, 19.87], [-0.04, 9.57, 20.85], [-2.15, 10.16, 21.13], [-0.0, 0.08, 6.95], [4.26, 4.82, 7.15], [4.26, 7.36, 7.96], [0.01, 1.32, 8.72], [0.0, 4.06, 9.59], [4.25, 8.42, 9.74], [-0.0, 2.24, 10.66], [4.26, 6.62, 10.81], [0.0, 0.4, 11.65], [0.0, 3.31, 12.48], [4.26, 6.06, 13.42], [0.0, 1.47, 13.47], [0.0, 4.22, 14.41], [4.26, 8.61, 14.46], [0.0, 2.38, 15.4], [4.25, 5.33, 16.21], [4.25, 8.11, 17.13], [-0.01, 3.53, 17.22], [4.25, 6.31, 18.15], [-0.02, 1.67, 18.21], [0.04, 4.37, 19.21], [4.23, 7.24, 20.0], [-0.07, 0.82, 20.78], [4.24, 5.35, 21.01], [1.35, 9.31, 31.73], [-0.0, 11.03, 29.01], [2.04, 11.52, 26.06], [4.19, 3.02, 22.3], [1.7, 5.57, 31.73], [0.35, 7.29, 29.01], [2.35, 7.68, 26.24], [0.08, 6.71, 23.14], [-2.2, 10.81, 31.73], [0.71, 3.55, 29.01], [2.66, 4.0, 25.98], [0.44, 3.35, 22.47], [-1.85, 7.06, 31.73], [-3.19, 8.79, 29.01], [-0.92, 9.31, 25.96], [-2.56, 8.37, 22.69], [-1.49, 3.32, 31.73], [3.54, 9.54, 29.01], [-1.03, 5.32, 26.07], [2.52, 8.83, 22.89], [0.99, 13.05, 31.73], [3.9, 5.79, 29.01], [-0.25, 1.72, 26.1], [4.24, 6.15, 23.32]], "largest_force_eV_per_A": 0.074}, "notes_on_the_results": {"warnings": ["The joined cell has rearranged, moving an atom of La in La by 1.2 Å, and another search could end elsewhere."]}, "run_times": ["structure search with the learned potential PET-MAD and D3 (120 atoms): 293 s on 16 vCPUs (AMD EPYC).", "r²SCAN+rVV10 relaxation of a slab in our DFT code, 8 runs (96 to 120 atoms): 83 to 1,958 s each on 16 vCPUs (AMD EPYC, Intel Xeon).", "r²SCAN+rVV10 single point of a slab in our DFT code, 6 runs (96 to 120 atoms): 131 to 873 s each on 16 vCPUs (Intel Xeon).", "r²SCAN+rVV10 relaxation of a slab in our DFT code (24 atoms): 156 s on 16 vCPUs (Intel Xeon).", "r²SCAN+rVV10 single point of a slab in our DFT code (24 atoms): 97 s on 16 vCPUs (Intel Xeon)."]}